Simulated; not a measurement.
{"formula": "ScFeGe", "space_group": "Pnma", "property": "magnetic ground state among collinear orders", "method": {"name": "r²SCAN", "program": "dft", "known_error": "On metals of V to Ni other than oxides and halides in our tests, it told rightly whether a magnet has a net moment or is an antiferromagnet in 82 of 96, made strong magnets' net moments 14% too large on average, and gave moments to 13 of 22 that have no magnetic order. Its competing phases and elements may have used any of our builds. Put on one zero, their energies agreed within 0.13 meV per atom in nine of ten, but about one magnetic run in fifty ended in another state."}, "notes": ["The moments are spins alone, and a site's is that within a sphere whose radius is about 0.4 of its atom's shortest bond.", "r²SCAN puts the magnetic metals Cr, Fe and Co too low in energy beside many of their compounds, so one that has been made can seem unstable, most of all where that element is among its competing phases.", "Plain r²SCAN's moments in the antiferromagnetic metals that we tested were about right where the measured ones are large, but 1 to 2 μB too high where those are about 2 μB or less. Plain r²SCAN also gives moments, small or large, to many metals that have no magnetic order."], "caution": "Some of these results are doubtful; see the notes after them.", "structure": {"cell": {"a": 6.717, "b": 3.745, "c": 7.774}, "sites": [["Sc", "4c", 0.043, 0.25, 0.1769], ["Fe", "4c", 0.1211, 0.25, 0.5515], ["Ge", "4c", 0.2528, 0.25, 0.8687]], "relaxed_in": "r²SCAN", "starting_structure": "a calculated one from the Open Quantum Materials Database"}, "values": {"magnetic_order": "antiferromagnetic", "kind_of_order_is_decided_in_this_method": true, "net_moment_μB_per_formula_unit": 0.0, "site_moments_μB": {"Sc": [0.03, -0.03], "Fe": [2.74, -2.74]}, "list_of_orders": [{"order": "the ground state's order (spins opposed in none of the Fe–Fe pairs at 2.57 Å, all at 4.61 Å and all at 5.87 Å)", "energy_meV_per_magnetic_atom": -24}, {"order": "spins opposed in none of the Fe–Fe pairs at 2.57 Å, half at 4.61 Å and half at 5.87 Å", "energy_meV_per_magnetic_atom": -11.9}, {"order": "parallel spins", "energy_meV_per_magnetic_atom": 0}, {"order": "spins opposed in half of the Fe–Fe pairs at 2.57 Å, half at 4.61 Å and half at 5.87 Å", "energy_meV_per_magnetic_atom": 95}, {"order": "spins opposed in all of the Fe–Fe pairs at 2.57 Å, half at 4.61 Å and half at 5.87 Å", "energy_meV_per_magnetic_atom": 199}]}, "ground_state": {"method": "r²SCAN", "program": "dft", "energy_above_hull_meV_per_atom": 12}, "notes_on_the_results": {"notes": ["By their coarse meshes of k-points, the list's energies can be several meV off.", "Spins are parallel out to 3.75 Å, and opposed in all of the Fe–Fe pairs at 4.56 Å and in all at 4.65 Å. The spins form (100) layers 1.7 Å apart, two up and two down.", "This is the lowest state found from 13 collinear starts. The list's distances and energies, per Fe, are from rougher runs with fewer k-points, on the structure relaxed from parallel spins. With the two compared states relaxed and with the full k-points, this state lies 37 meV per Fe below parallel spins. The list leaves out further states, from +145 up."]}}